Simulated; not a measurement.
{"formula": "BaCaTaN3", "space_group": "Cmcm", "property": "spin–orbit splittings at the band edges", "method": {"name": "r²SCAN with spin–orbit coupling", "program": "dft", "known_error": "In our tests on 11 semiconductors with no atom heavier than tellurium, r²SCAN's split-off energies were typically 5% under the measured ones (in Carrier and Wei, arXiv:cond-mat/0403409), while its gaps are usually too narrow, and its spin splittings have had only one test against measurement (Sakano et al., arXiv:1205.3005)."}, "notes": ["The bands, and so the gap, were made self-consistent with spin–orbit coupling, with no atom moved.", "The crystal has an inversion, which with time reversal keeps every level twofold, so no band's spins are split.", "Coordinates of k are in the reciprocal axes of the conventional cell.", "The remaining notes are on the crystal's structure and ground state.", "The gap in r²SCAN is typically 20 to 30% too narrow, by our tests."], "structure": {"cell": {"a": 6.022, "b": 11.388, "c": 5.809}, "sites": [["Ba", "4c", 0, 0.2468, 0.25], ["Ca", "4c", 0, 0.9299, 0.25], ["Ta", "4c", 0, 0.5544, 0.25], ["N", "4c", 0, 0.7222, 0.25], ["N", "8e", 0.2766, 0, 0]], "relaxed_in": "r²SCAN", "starting_structure": "a calculated one from the Alexandria database"}, "values": {"r²SCAN_gap_without_the_coupling_eV": 2.36, "r²SCAN_gap_with_the_coupling_eV": 2.34, "valence_top_at": "Γ", "conduction_bottom_at": "zone-boundary point k = (0, 1, 0)", "valence_spin_splitting_meV": 0, "valence_spin_splitting_coefficient_α_eV_Å": 0, "conduction_spin_splitting_meV": 0, "conduction_spin_splitting_coefficient_α_eV_Å": 0}, "ground_state": {"method": "r²SCAN", "program": "dft", "energy_above_hull_meV_per_atom": 8, "magnetic_order": "none"}, "notes_on_the_results": {"notes": ["Without the coupling, neither edge is a threefold level that lies clear of the other bands, so no split-off energy is given."]}, "run_times": {"this_property": ["r²SCAN+SOC single point with band energies (12 atoms, 48 k-points, with a search for the band edges over many further k-points): 25 s on 16 vCPUs (AMD EPYC)."]}}